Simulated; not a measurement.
{"formula": "La2RhPd3Sn4", "space_group": "P-4m2", "property": "plasma frequency and Fermi velocity", "method": {"name": "r²SCAN", "program": "The DFT code and BoltzTraP2 26.3.1", "known_error": "In our tests on 28 metals, its plasma frequencies missed the measured ones by 13% in the median and were mostly too high, most of all in the magnets Fe and FeSn, at 1.7 and 2.6 times the measured."}, "notes": ["BoltzTraP2 interpolated the bands from 1470 irreducible k-points. The sums over the Fermi surface are at 300 K, without spin–orbit coupling. The plasma frequency is Drude's, unscreened. All electrons are taken to have one mean free path λ, which isn't calculated. Correlations that make electrons heavier are left out."], "values": {"plasma_frequency_eV": 4.07, "rms_fermi_velocity_1e5_m_per_s": 4.81, "resistivity_times_mean_free_path_1e-16_ohm_m2": 15.2, "lowest_plasma_frequency_eV": 2.86, "highest_plasma_frequency_eV": 4.55, "resistivity_times_mean_free_path_along_best_axis_1e-16_ohm_m2": 11.9, "resistivity_times_mean_free_path_along_worst_axis_1e-16_ohm_m2": 34.1}, "structure": {"cell": {"a": 4.583, "c": 10.73}, "sites": [["La", "2g", 0, 0.5, 0.2448], ["Rh", "1a", 0, 0, 0], ["Pd", "1b", 0.5, 0.5, 0], ["Pd", "2g", 0, 0.5, 0.6319], ["Sn", "1c", 0.5, 0.5, 0.5], ["Sn", "1d", 0, 0, 0.5], ["Sn", "2g", 0, 0.5, 0.8764]], "relaxed_in": "r²SCAN", "starting_structure": "a calculated one from the Alexandria database"}, "ground_state": {"method": "r²SCAN", "program": "dft", "energy_above_hull_meV_per_atom": 17, "magnetic_order": "none"}, "notes_on_the_results": {"notes": ["The plasma frequency is 4.55 eV in the ab plane and 2.86 along c, with a root mean square of 4.07. On their own k-mesh, these sums have 0.62 states per eV and atom at the Fermi level.", "The resistivity times λ is 11.9 × 10⁻¹⁶ Ω m² in the ab plane and 34.1 along c, with a harmonic mean of 15.2."]}, "run_times": {"this_property": ["r²SCAN single point with band energies (10 atoms, 196 k-points, bands at 40 k-points): 32 s on 4 vCPUs (AMD EPYC).", "r²SCAN single point with band energies, 9 runs (10 atoms, 196 k-points): from 19 s (bands at 105 k-points) to 43 s (bands at 320 k-points) on 16 vCPUs (AMD EPYC), summing to 5.0 min.", "BoltzTraP2, band interpolation and Boltzmann transport, 5 runs (10 atoms, 7 bands): from 3 s (40 irreducible k-points) to 14 s (1,470 irreducible k-points) on 4 vCPUs (AMD EPYC), summing to 32 s.", "Together these used 85 vCPU-minutes."]}}